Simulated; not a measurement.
{"formula": "Pa2GeS6", "space_group": "Pnnm", "property": "electric field gradients and quadrupole couplings", "method": {"name": "r²SCAN+rVV10", "program": "dft", "known_error": "In our tests on 74 crystals, 83 quadrupole couplings of various elements lay typically 10% from the measured ones, and within 25% four times in five, though small ones can be far off."}, "notes": ["The gradients are for atoms at rest. Vzz is the tensor's principal value of largest size. A coupling is the size of eQVzz/h, for the isotope's tabulated quadrupole moment Q (Stone, IAEA, INDC(NDS)-0833, 2021). A site's number counts its element's sites in the structure's order. The gradients are calculated with harder PAW data than usual, which can change the gradients at elements other than Pa by about a tenth.", "Spin–orbit coupling is left out, which can move the gradients at and beside Pa. In our tests it moved some heavy elements' by next to nothing, and Bi's in Bi₂Se₃ by over half.", "The remaining notes are on the crystal's structure and ground state.", "Few compounds of Pa have been made, so a missing competing phase is likelier than usual.", "The gap in r²SCAN+rVV10 is typically 20 to 30% too narrow, by our tests.", "With spin–orbit coupling a gap in r²SCAN+rVV10 is usually too narrow, so it needn't be nearer the real one than the gap without."], "structure": {"cell": {"a": 5.982, "b": 6.757, "c": 11.316}, "sites": [["Pa", "4e", 0, 0, 0.1786], ["Ge", "2c", 0, 0.5, 0], ["S", "4g", 0.2199, 0.1629, 0], ["S", "8h", 0.2482, 0.6776, 0.1613]], "relaxed_in": "r²SCAN+rVV10", "starting_structure": "a calculated one from the Alexandria database"}, "values": {"sites": {"Pa": {"Vzz_1e21_V_per_m2": 9.89, "asymmetry": 0.02, "Vzz_axis": "at 51° to its shortest bond (to S)"}, "Ge": {"Vzz_1e21_V_per_m2": -2.15, "asymmetry": 0.17, "isotope": "73Ge", "quadrupole_coupling_size_MHz": 10.2, "highest_NQR_line_MHz": 1.7}, "S1": {"Vzz_1e21_V_per_m2": 4.99, "asymmetry": 0.02, "isotope": "33S", "quadrupole_coupling_size_MHz": 8.37, "highest_NQR_line_MHz": 4.19}, "S2": {"Vzz_1e21_V_per_m2": 4.79, "asymmetry": 0.19, "isotope": "33S", "quadrupole_coupling_size_MHz": 8.04, "highest_NQR_line_MHz": 4.04}}}, "ground_state": {"method": "r²SCAN+rVV10", "program": "dft", "energy_above_hull_meV_per_atom": 93, "magnetic_order": "none"}, "notes_on_the_results": {"notes": ["Among the atoms of Pa, Vzz lies along 2 different directions."]}, "run_times": {"this_property": ["r²SCAN+rVV10 single point with electric field gradients (18 atoms, 90 k-points, 800 eV cutoff): 62 s on 16 vCPUs (Intel Xeon)."]}}